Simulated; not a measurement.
{"formula": "ScTe", "space_group": "P-6m2", "property": "optical response and colour of a metal", "method": {"name": "r²SCAN+rVV10", "program": "dft", "known_error": "In our tests on 21 metals, its reflectance near 633 nm missed the measured one by 4 percentage points in the median, but by 19 to 28 in copper, TiN and AuAl₂, and in an earlier test by 38 in VN."}, "notes": ["The spectrum is that of independent particles, without local fields or spin–orbit coupling. The free electrons' damping isn't calculated, but taken as 0.1 eV. The transitions between bands are smeared by 0.1 eV, and their lifetimes, which would smooth peaks and dips, are left out.", "A reflectance is a flat surface's at normal incidence, and the colour is that of its mirror reflection in daylight. They and ε are means over polarisations. The film is free-standing and has that mean ε, and the sunlight is AM1.5G. The sphere is far smaller than the wavelength, and a value for a range is a mean over photon energy. The dip is the lowest clear local minimum from 390 to 750 nm, and its place is only rough.", "These are the figures of the magnetic order that is given, and can change much with that order. The plasma energy and colour can be far off if the moments are false.", "The lowest plasmon is taken as the first energy at which ε₁ rises through zero with an ε₂ under 2, or under 5 if that zero is sharp. The strongest peak of energy loss can lie far higher. Over 8 eV ε₁ often grazes zero, so the plasmon can be many eV wide, and another zero could have counted. Its energy hasn't been tested against measurement.", "The remaining notes are on the crystal's structure and ground state.", "r²SCAN+rVV10 can give a metal moments that are too large, or that the real one lacks, and can choose the wrong order."], "caution": "The crystal's structure or ground state is in some doubt; see the notes after the results.", "structure": {"cell": {"a": 3.912, "c": 3.817}, "sites": [["Sc", "1a", 0, 0, 0], ["Te", "1d", "1/3", "2/3", 0.5]], "relaxed_in": "r²SCAN+rVV10", "starting_structure": "a calculated one from the Alexandria database"}, "values": {"unscreened_plasma_energy_of_free_electrons_eV": 2.28, "least_unscreened_plasma_energy_over_polarisations_eV": 2.2, "polarisation_of_plasmon_and_onset": "none, as they are those of the mean ε", "lowest_plasmon_eV": 16.69, "interband_onset_eV": 0.44, "reflectance_percent": {"450 nm": 36, "550 nm": 36, "633 nm": 33, "650 nm": 32}, "permittivity_at_633_nm": {"ε1": 9.6, "ε2": 7.2}, "dip_in_reflectance": {"wavelength_nm": 670, "reflectance_percent": 32}, "interband_ε2": {"0.5 eV": 1.8, "0.75 eV": 4.4, "1 eV": 8.8, "1.25 eV": 12, "1.5 eV": 9.5, "2 eV": 7.5, "3 eV": 9.1, "5 eV": 11}, "colour_CIELAB": {"L*": 66, "a*": -2, "b*": -1, "C*": 2}, "sunlight_absorbed_by_an_opaque_piece_percent": 64, "daylight_through_a_10_nm_film_percent": 41, "width_of_hyperbolic_range_eV": 0.0, "absorption_of_a_small_sphere_in_water_um2_per_um3": {"400 to 700 nm": 11, "700 to 1350 nm": 5.6}, "mean_interband_ε2_from_800_to_2500_nm": 8.0}, "ground_state": {"method": "r²SCAN+rVV10", "program": "dft", "energy_above_hull_meV_per_atom": 57, "magnetic_order": "ferromagnetic"}, "notes_on_the_results": {"notes": ["The free electrons' plasma energy is 2.28 eV (2.2 across c and 2.4 along c). The mean ε₁ first rises through zero at 0.52 eV, but with an ε₂ of 5.7 that is too damped to count as a plasmon. The lowest zero that is sharp, or has little loss, is the plasmon at 16.69 eV. By axis, the lowest plasmons are: none under 8 eV (a zero at 0.48 eV is too damped) across c and 0.57 eV along c.", "Up to 8 eV, the mean ε₂ of the transitions between bands has local peaks of 13 at 1.2 eV, 9.9 at 2.7 eV and 12 at 4.4 eV. It first reaches 1 at 0.44 eV. A clear window, in which it stays under 1 just above the plasmon, is looked for only where the plasmon lies under 5 eV.", "At 633 nm, depending on the polarisation, it reflects 31% across c and 37% along c, a contrast of 6 points.", "Between 0.5 and 5 eV, a small sphere of it in water absorbs with its most prominent peak at 0.53 eV, where its cross-section for each volume is 7.5 μm² per μm³ and ε is −3.2 + 4.0i for the polarisation that absorbs most. By 5 eV that cross-section has risen further, to 41. The sphere's plasmon needs ε₁ near −3.5 and a small ε₂.", "From 4.98 eV to 5.44 eV, ε₁ is negative for one polarisation and positive for another, and that is the widest of several such stretches. But to count as hyperbolic it has to be larger in size than ε₂ in both, and no such range is 0.05 eV wide. Within that stretch it comes nearest at 5.25 eV, where ε is 0.51 + 10i across c and −0.55 + 11i along c.", "The remaining notes are on the crystal's structure and ground state.", "The crystal lies 57 meV per atom above another structure of this formula, one from the Materials Project in space group P6_3/mmc."]}, "run_times": {"this_property": ["r²SCAN+rVV10 single point with independent-particle optics (2 atoms, 5,780 k-points, 34 bands, k·p interpolation between the k-points, spin-polarised): 67 s on 4 vCPUs (AMD EPYC)."]}}